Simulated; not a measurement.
{"series": "Loss of SMe2 from M(NMe2)4(SMe2) as a neutral molecule, in the gas", "what_changes": "the central atom, M", "about": "These values are gathered from the members' own records, and the series may have further members that aren't given here. A pair of members is compared in the methods that have both. The methods disagree on it if two put it in opposite orders, each by more than any stated margin, and it's otherwise too close to tell if one is within that margin. Signs are counted likewise. A percentage is null where the mean size is within the margin. Agreement between methods doesn't show that they're right.", "quantities": [{"quantity": "the reaction's enthalpy at 298 K, in kJ/mol", "methods_and_checks": ["Single points, in Gaussian bases, on PBE0-D3(BJ) structures, with shared vibrational and spin–orbit terms. CCSD(T) is in a triple-zeta basis, with MP2's correction to quadruple zeta. A member may never have been made. The check that follows covers only the members that are marked as within it. On 25 measured binding enthalpies of neutral ligands (mostly CO on transition metals, and amines and ethers on group 13), ωB97M-V is off by a mean of 13 kJ/mol (12%), and misses the marks that were set beforehand."], "members": [{"member": "Ti(NMe2)4(SMe2)", "note": "In the lowest form found, SMe2 is only loosely held, over 1.3 times the sum of the covalent radii from the centre.", "ωB97M-V": 18.2, "PBE0-D3(BJ)": 18.6, "r²SCAN-D4": 16.2, "ωB97M(2)": 17.4, "CCSD(T)": 19.2}, {"member": "Zr(NMe2)4(SMe2)", "ωB97M-V": 42.5, "PBE0-D3(BJ)": 41.1, "r²SCAN-D4": 36.1, "ωB97M(2)": 41.6, "CCSD(T)": 42.8}, {"member": "Hf(NMe2)4(SMe2)", "ωB97M-V": 41.4, "PBE0-D3(BJ)": 39.4, "r²SCAN-D4": 36.7, "ωB97M(2)": 41.8}], "agreement": {"margin": 4.0, "all methods": {"on_each_member's_sign": {"agree": 3, "disagree": 0}, "on_each_pair's_order": {"agree": 2, "disagree": 0, "too_close_to_tell": 1}}, "PBE0-D3(BJ) against ωB97M-V": {"on_each_member's_sign": {"agree": 3, "disagree": 0}, "on_each_pair's_order": {"agree": 2, "disagree": 0, "too_close_to_tell": 1}, "mean_difference": -1.0, "mean_absolute_difference_as_percent_of_the_mean_size": 3.7, "mean_absolute_difference_in_changes_between_members_as_percent_of_their_mean_size": 9.9}, "r²SCAN-D4 against ωB97M-V": {"on_each_member's_sign": {"agree": 3, "disagree": 0}, "on_each_pair's_order": {"agree": 2, "disagree": 0, "too_close_to_tell": 1}, "mean_difference": -4.37, "mean_absolute_difference_as_percent_of_the_mean_size": 12.8, "mean_absolute_difference_in_changes_between_members_as_percent_of_their_mean_size": 18.1}, "ωB97M(2) against ωB97M-V": {"on_each_member's_sign": {"agree": 3, "disagree": 0}, "on_each_pair's_order": {"agree": 2, "disagree": 0, "too_close_to_tell": 1}, "mean_difference": -0.433, "mean_absolute_difference_as_percent_of_the_mean_size": 2.1, "mean_absolute_difference_in_changes_between_members_as_percent_of_their_mean_size": 5.3}, "CCSD(T) against ωB97M-V": {"on_each_member's_sign": {"agree": 2, "disagree": 0}, "on_each_pair's_order": {"agree": 1, "disagree": 0}, "mean_difference": 0.65, "mean_absolute_difference_as_percent_of_the_mean_size": 2.1, "mean_absolute_difference_in_changes_between_members_as_percent_of_their_mean_size": 2.9}}}, {"quantity": "the length of the bond that breaks, in Å", "methods_and_checks": ["Relaxed in PBE0-D3(BJ), in the DFT code. On 33 measured gas-phase bond lengths, PBE0-D3(BJ) is off by a mean of 0.009 Å (0.5%), and passes the marks that were set beforehand."], "members": [{"member": "Zr(NMe2)4(SMe2)", "PBE0-D3(BJ)": 2.95}, {"member": "Hf(NMe2)4(SMe2)", "PBE0-D3(BJ)": 2.922}]}]}